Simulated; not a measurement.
{"formula": "Ca2TaVO6", "space_group": "P2_1/c", "property": "band gap", "method": {"name": "HSE06, without phonons or spin–orbit coupling, but for the values that name the coupling", "program": "dft", "known_error": "In our tests on seven magnetic oxides of Ti or V, HSE06's gap was 0.9 to 2.2 eV wider than the measured one."}, "notes": ["Whether the gap is direct is judged in the zone of the magnetic cell, which is twice as large as the crystal's primitive cell and folds its bands.", "Excitations within a partly filled d shell can absorb light far below this gap.", "That is with the moments along c, and is only an estimate, since a magnet's band edges may be other states in the two methods.", "The remaining notes are on the crystal's structure and ground state.", "r²SCAN+U can choose the wrong magnetic order, or give one to a crystal that really has none."], "values": {"band_gap_eV": 2.59, "gap_type": "indirect", "least_direct_gap_eV": 2.7, "band_gap_with_spin_orbit_eV": 2.59, "sizes_of_the_largest_moments_within_atomic_spheres_μB": {"V": 1.51}}, "structure": {"cell": {"a": 5.443, "b": 5.566, "c": 9.422, "beta": 125.26}, "sites": [["Ca", "4e", 0.2629, 0.0476, 0.7509], ["Ta", "2a", 0, 0, 0], ["V", "2d", 0.5, 0, 0.5], ["O", "4e", 0.1625, 0.0257, 0.25], ["O", "4e", 0.2476, 0.7129, 0.0484], ["O", "4e", 0.3382, 0.2066, 0.0443]], "relaxed_in": "r²SCAN+U (U = 1 eV on V)", "starting_structure": "a calculated one from the Alexandria database"}, "ground_state": {"method": "r²SCAN+U", "program": "dft", "energy_above_hull_meV_per_atom": 0, "band_gap_eV": 1.27, "band_gap_with_spin_orbit_eV": 1.26, "magnetic_order": "antiferromagnetic"}, "notes_on_the_results": {"notes": ["Spin–orbit coupling doesn't change the gap in r²SCAN+U on this structure, and so is taken not to change HSE06's."]}, "run_times": {"this_property": ["HSE06 single point with band energies (40 atoms, 16 k-points, bands at 2 k-points, spin-polarised): 3.1 min on 32 vCPUs (AMD EPYC)."]}}